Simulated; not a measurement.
{"formula": "Li2NpSnCl8", "space_group": "P-1", "property": "relaxed structure and formation energy", "method": {"name": "r²SCAN+rVV10", "program": "dft", "known_error": "On compounds of Pa to Cm in our tests, with or without rVV10, it missed over 50 measured formation enthalpies by 0.07 to 0.08 eV per atom and 147 volumes by 2.2% on average."}, "notes": ["A learned potential took the relaxation's first steps, and DFT finished it. No distortion of lower symmetry was looked for, except any that an order of spins or orbitals brings, so the crystal may be unstable against one.", "The values with spin–orbit coupling rest on a further run, with no atom moved and the spins started along c. All the others leave it out. With Pa to Cm we haven't tested the coupling's effect on the formation energy against measurement, and it can differ much between functionals and between programs.", "The hull is built from a list of measured and predicted phases of these elements, in the same method. Most of those were relaxed by a learned potential and then loosely by DFT, which in a few left the potential's cell as it was.", "In our tests the cohesive energies of Th to Cm missed by up to 1 eV per atom.", "A label such as Cl1 counts that element's sites, in the structure's order.", "The formation energy is relative to bcc Li, α-Np, grey Sn and Cl₂ molecules.", "Our list of phases has no other structure of this formula, so none was compared.", "A partly filled 5f shell has several states in r²SCAN, and a calculation can end in one that is up to 0.1 eV per atom above the lowest, with another gap and another ranking of the magnetic orders.", "The moments on neptunium are the spins alone, without the orbital moment, which opposes the spin and is usually as large or larger. The real moments on neptunium, and their order, may be quite different, or they may vanish.", "Neptunium has no stable isotope, so this crystal is radioactive.", "r²SCAN+rVV10 can choose the wrong magnetic order, or give one to a crystal that really has none."], "caution": "Some of these results are doubtful; see the notes after them.", "structure": {"cell": {"a": 6.309, "b": 6.475, "c": 8.396, "alpha": 72.03, "beta": 90.11, "gamma": 78.75}, "sites": [["Li", "2i", 0.4574, 0.3552, 0.6757], ["Np", "1a", 0, 0, 0], ["Sn", "1b", 0, 0, 0.5], ["Cl", "2i", 0.1173, 0.2315, 0.1759], ["Cl", "2i", 0.1007, 0.2592, 0.707], ["Cl", "2i", 0.3815, 0.751, 0.0491], ["Cl", "2i", 0.4117, 0.7385, 0.5583]], "relaxed_in": "r²SCAN+rVV10", "before_relaxation": {"source": "a calculated one from the Alexandria database", "space_group": "P-1", "cell": {"a": 6.601, "b": 6.881, "c": 8.517, "alpha": 72.91, "beta": 89.8, "gamma": 78.64}, "sites": [["Li", "2i", 0.4582, 0.3588, 0.675], ["Np", "1a", 0, 0, 0], ["Sn", "1b", 0, 0, 0.5], ["Cl", "2i", 0.1184, 0.2117, 0.1791], ["Cl", "2i", 0.1318, 0.2209, 0.7179], ["Cl", "2i", 0.3554, 0.746, 0.0625], ["Cl", "2i", 0.3822, 0.7252, 0.5519]]}}, "values": {"formation_energy_eV_per_atom": -1.885, "energy_above_hull_meV_per_atom": 84, "cohesive_energy_eV_per_atom": 3.73, "band_gap_eV": 1.17, "gap_is_direct": false, "least_direct_gap_eV": 1.18, "density_g_per_cm3": 3.4, "volume_Å3_per_atom": 26.61, "magnetic_order": "ferromagnetic", "kind_of_order_is_decided_in_this_method": false, "net_moment_μB_per_formula_unit": 3.0, "formation_energy_with_spin_orbit_eV_per_atom": -1.88, "band_gap_with_spin_orbit_eV": 1.19, "dimensions_of_bonding": 3, "is_polar": false, "nearest_neighbours_Å": {"Li–Cl": 2.33, "Np–Cl": 2.58, "Sn–Cl": 2.76}, "neighbours": {"Li": "4 Cl at 2.33 to 2.44 Å [LiCl₄ tetrahedron, angles 97 to 130°]", "Np": "6 Cl (2 at 2.58, 2 at 2.60 and 2 at 2.67 Å) [NpCl₆ octahedron, angles 85 to 95°]", "Sn": "6 Cl (2 at 2.76, 2 at 2.85 and 2 at 2.91 Å) [SnCl₆ octahedron, angles 77 to 103°]", "Cl1": "1 Np at 2.60 Å and 1 Sn at 2.85 Å", "Cl2": "1 Li at 2.44 Å, 1 Np at 2.67 Å and 1 Sn at 2.91 Å", "Cl3": "1 Li at 2.36 Å and 1 Np at 2.58 Å", "Cl4": "2 Li at 2.33 and 2.34 Å (83° apart) and 1 Sn at 2.76 Å"}, "shortest_distances_of_other_pairs_Å": {"Li–Li": 3.08}, "lowest_mixture_of_other_formulas": [{"formula": "Li2SnCl6", "space_group": "P-31m", "share_of_atoms": 0.375, "formation_energy_eV_per_atom": -1.649, "structure_is_from": "our own calculations"}, {"formula": "NpCl3", "space_group": "P6_3/m", "share_of_atoms": 0.333, "formation_energy_eV_per_atom": -2.533, "structure_is_from": "the Materials Project"}, {"formula": "LiCl", "space_group": "Fm-3m", "share_of_atoms": 0.167, "formation_energy_eV_per_atom": -2.126, "structure_is_from": "the Materials Project"}, {"formula": "SnCl2", "space_group": "Pnma", "share_of_atoms": 0.125, "formation_energy_eV_per_atom": -1.218, "structure_is_from": "the Materials Project"}], "energy_above_that_mixture_meV_per_atom": 84}, "notes_on_the_results": {"notes": ["The lowest orders that were compared lie within 1 meV per magnetic atom of each other, so in this method the crystal would order only below about 10 K, if at all, unless other pairs of spins couple more strongly.", "Through its 4 Cl, Li shares an edge with 1 Li, and corners with 2 Np and 3 Sn. Through its 6 Cl, Np shares edges with 2 Sn, and corners with 4 Li. Through its 6 Cl, Sn shares edges with 2 Np, and corners with 6 Li.", "The magnetic order is undecided, since the lowest states are too close to rank with confidence.", "The gap depends on the order: in r²SCAN+rVV10 and on the same k-points, another state, with opposed spins and no net moment, has a gap that is 0.07 eV wider.", "The band gap is indirect, from the zone-boundary point k = (0.5, 0, −0.5) to the zone-boundary point k = (0.5, 0.5, 0). Both edges of the gap belong to the majority spin. The least direct gap within one spin lies at the zone-boundary point k = (0.5, 0, −0.5). r²SCAN puts the filled 5f levels of neptunium too high and the empty ones too low, so the real gap may be much wider than r²SCAN's, as it was by 1.5 to 2 eV in our tests of three dioxides. Here k is in the reciprocal axes of the conventional cell."]}, "run_times": {"relaxation_and_ground_state": ["The learned potential PET-OMat, first guess at the structure, which DFT may not use (12 atoms): 9 s on 4 vCPUs (Intel Xeon).", "r²SCAN+rVV10 single point, 15 runs (spin-polarised): from 21 s (12 atoms, 48 k-points, light settings) to 3.9 min (24 atoms, 72 k-points) on 16 vCPUs, summing to 15 min.", "r²SCAN+rVV10 single point (12 atoms, 40 k-points, light settings): 2.1 min on 4 vCPUs (Intel Xeon).", "r²SCAN+rVV10 relaxation (12 atoms, 36 k-points, spin-polarised, 9 steps): 4.5 min on 16 vCPUs (Intel Xeon).", "r²SCAN+rVV10 single point with band energies, 3 runs (12 atoms, spin-polarised): from 68 s (24 k-points, bands at 16 k-points) to 2.7 min (144 k-points, bands at 146 k-points) on 16 vCPUs (Intel Xeon), summing to 5.4 min.", "r²SCAN+rVV10+SOC single point with band energies (12 atoms, 24 k-points, bands at 16 k-points): 4.8 min on 16 vCPUs (Intel Xeon).", "Together these used 8.2 vCPU-hours."]}}